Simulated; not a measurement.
{"formula": "Ho2UN4", "space_group": "Pbam", "property": "relaxed structure and formation energy", "method": {"name": "r²SCAN", "program": "Our DFT code, and our DFT code for spin–orbit coupling", "known_error": "On compounds of Pa to Cm in our tests, with or without rVV10, it missed over 50 measured formation enthalpies by 0.07 to 0.08 eV per atom and 147 volumes by 2.2% on average. Its competing phases and elements may have used any of our builds. Put on one zero, their energies agreed within 0.13 meV per atom in nine of ten, but about one magnetic run in fifty ended in another state."}, "notes": ["A learned potential took the relaxation's first steps, and DFT finished it. No distortion of lower symmetry was looked for, except any that an order of spins or orbitals brings, so the crystal may be unstable against one.", "The values with spin–orbit coupling rest on a further run, with no atom moved. All the others leave it out. With Pa to Cm we haven't tested the coupling's effect on the formation energy against measurement, and it can differ much between functionals and between programs.", "The hull is built from a list of measured and predicted phases of these elements, in the same method. Most of those were relaxed by a learned potential and then loosely by DFT, which in a few left the potential's cell as it was.", "A label such as N1 counts that element's sites, in the structure's order.", "Our list of phases has no other structure of this formula, so none was compared.", "Ho is calculated as trivalent, with its 4f electrons held in the core, so their moment and levels are left out. Its PAW file is pslibrary's, regenerated with an added f projector that was set by agreement with VASP.", "In our tests against measurement, r²SCAN bound U₂N₃ too strongly, by 0.12 to 0.15 eV per atom, though it had UN's formation energy right.", "Uranium has no stable isotope, so this crystal is radioactive.", "The gap in r²SCAN is typically 20 to 30% too narrow, by our tests.", "With spin–orbit coupling a gap in r²SCAN is usually too narrow, so it needn't be nearer the real one than the gap without."], "values": {"formation_energy_eV_per_atom": -1.87, "energy_above_hull_meV_per_atom": 0, "band_gap_eV": 1.24, "gap_is_direct": false, "least_direct_gap_eV": 1.63, "density_g_per_cm3": 10.63, "volume_Å3_per_atom": 13.93, "magnetic_order_without_4f_moments": "none", "formation_energy_with_spin_orbit_eV_per_atom": -1.902, "band_gap_with_spin_orbit_eV": 1.08, "least_direct_gap_with_spin_orbit_eV": 1.28, "dimensions_of_bonding": 3, "is_polar": false, "nearest_neighbours_Å": {"U–N": 2.06, "Ho–N": 2.3}, "neighbours": {"Ho": "7 N (6 at 2.30 to 2.46 and 1 at 2.86 Å), 5 Ho (2 at 3.20, 1 at 3.50 and 2 at 3.52 Å) and 4 U (2 at 3.51 and 2 at 3.59 Å)", "U": "6 N (2 at 2.06 and 4 at 2.25 Å), 8 Ho (4 at 3.51 and 4 at 3.59 Å) and 2 U at 3.52 Å [UN₆ octahedron, angles 77 to 103°]", "N1": "2 U at 2.25 Å and 3 Ho (1 at 2.30, 1 at 2.42 and 1 at 2.86 Å)", "N2": "1 U at 2.06 Å and 4 Ho (2 at 2.43 and 2 at 2.46 Å)"}, "lowest_mixture_of_other_formulas": [{"formula": "HoN", "space_group": "Fm-3m", "share_of_atoms": 0.571, "formation_energy_eV_per_atom": -2.032, "structure_is_from": "the Materials Project"}, {"formula": "UN2", "space_group": "Fm-3m", "share_of_atoms": 0.429, "formation_energy_eV_per_atom": -1.558, "structure_is_from": "the Materials Project"}], "energy_above_that_mixture_meV_per_atom": -41}, "structure": {"cell": {"a": 5.758, "b": 9.626, "c": 3.517}, "sites": [["Ho", "4g", 0.0647, 0.3226, 0], ["U", "2b", 0, 0, 0.5], ["N", "4g", 0.2338, 0.0435, 0], ["N", "4h", 0.146, 0.8042, 0.5]], "relaxed_in": "r²SCAN", "before_relaxation": {"source": "a calculated one from the Alexandria database", "space_group": "Pbam", "cell": {"a": 5.783, "b": 9.72, "c": 3.523}, "sites": [["Ho", "4g", 0.0632, 0.3227, 0], ["U", "2b", 0, 0, 0.5], ["N", "4g", 0.2327, 0.0426, 0], ["N", "4h", 0.147, 0.804, 0.5]]}}, "notes_on_the_results": {"notes": ["Through its 7 N, Ho shares faces with 2 Ho, edges with 3 Ho and 4 U, and corners with 6 Ho and 2 U. Through its 6 N, U shares edges with 8 Ho and 2 U, and corners with 4 Ho.", "The formation energy is relative to hcp Ho (with weak ferromagnetic 5d moments in r²SCAN; another order or stacking of that metal may lie slightly lower), α-U and N₂ molecules.", "The relaxed crystal is itself among the listed phases, one from Alexandria.", "Formation energies here have false steps from one lanthanide to the next. The energy above the hull mostly cancels these steps. These calculations overstate the lanthanides' contraction. In our r²SCAN tests against measured cells, insulators' volumes were typically 2% too large with Pr or Nd and 1 to 2% too small with Dy to Tm, against 0.5% too large with Y, La or Lu.", "No moments survive from a start with parallel spins.", "The band gap is indirect, from the zone-boundary point k = (0, 0, 0.5) to the zone-boundary point k = (0.5, 0.5, 0). The least direct gap lies at the zone-boundary point k = (0, 0, 0.5). Here k is in the reciprocal axes of the conventional cell.", "The earlier builds can't add it with PAW files that hold 4f electrons in the core. The two runs' gaps are 1.08 eV with the coupling and 1.25 eV without it, and the gap that is given adds that change to the ground state's own."]}, "run_times": {"relaxation_and_ground_state": ["The learned potential PET-OMat, first guess at the structure, which DFT may not use (14 atoms): 7 s on 4 vCPUs (Intel Xeon).", "Our DFT code, r²SCAN single point, 2 runs (14 atoms): 18 s (48 k-points, spin-polarised) and 23 s (192 k-points) on 4 vCPUs (Intel Xeon).", "Our DFT code, r²SCAN relaxation (14 atoms, 48 k-points, 8 steps): 82 s on 4 vCPUs (Intel Xeon).", "Our DFT code, r²SCAN single point with band energies (14 atoms, 48 k-points, bands at 85 k-points): 10 s on 16 vCPUs (Intel Xeon).", "Our DFT code, r²SCAN single point with band energies (14 atoms, 48 k-points, bands at 25 k-points): 15 s on 4 vCPUs (Intel Xeon).", "Our DFT code, r²SCAN single point with band energies (14 atoms, 30 k-points, bands at 14 k-points): 10 s on 4 vCPUs (Intel Xeon).", "Our DFT code, r²SCAN+SOC single point with band energies (14 atoms, 30 k-points, bands at 14 k-points, with a search for the band edges over many further k-points): 1.8 min on 4 vCPUs (Intel Xeon).", "Together these used 20 vCPU-minutes."]}}